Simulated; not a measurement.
{"formula": "AgPb2IBr4", "space_group": "C2/m", "property": "effective masses", "method": {"name": "r²SCAN+rVV10 without spin–orbit coupling or phonons, as the bare bands' conductivity masses, averaged over each edge's carriers at 300 K", "program": "The DFT code and BoltzTraP2 26.3.1", "known_error": "Without spin–orbit coupling, masses in compounds of Tl, Pb, Bi, Po or At can be far off, and in our tests on two lead chalcogenides were about four times the measured ones or more."}, "notes": ["A carrier's mass is the harmonic mean over directions.", "The distance to the next band is the least at one k-point, among the states within 0.1 eV of the edge.", "Spin–orbit coupling on its heavy atoms can change the masses markedly.", "Coordinates of k are in the reciprocal axes of the conventional cell.", "The remaining notes are on the crystal's structure and ground state.", "r²SCAN+rVV10 puts Cu's and Ag's filled d levels too high, so such a compound's gap is typically 1 to 2 eV too narrow, and can close.", "With spin–orbit coupling a gap in r²SCAN+rVV10 is usually too narrow, so it needn't be nearer the real one than the gap without."], "caution": "The crystal's structure or ground state is in some doubt; see the notes after the results.", "structure": {"cell": {"a": 13.337, "b": 4.263, "c": 9.236, "beta": 113.01}, "sites": [["Ag", "2a", 0, 0, 0], ["Pb", "4i", 0.1883, 0, 0.728], ["I", "2d", 0, 0.5, 0.5], ["Br", "4i", 0.1663, 0, 0.309], ["Br", "4i", 0.3745, 0, 0.0575]], "relaxed_in": "r²SCAN+rVV10", "starting_structure": "a calculated one from the Alexandria database"}, "values": {"electron_mass_mₑ": 0.55, "electron_masses_by_direction_mₑ": {"along b": 0.36, "at 13° from c": 0.47, "at 13° from the normal to the bc plane": 1.8}, "electron_density_of_states_mass_mₑ": 1.1, "effective_density_of_conduction_states_at_300_K_per_cm3": 2.8e+19, "conduction_bottom_at": "near k = (0.47, 0, −0.41)", "distance_to_the_next_conduction_band_eV": 0.1, "hole_mass_mₑ": 1.2, "hole_masses_by_direction_mₑ": {"at 12° from [101]": 0.77, "along b": 1.4, "at 10° from [10−1]": 1.9}, "hole_density_of_states_mass_mₑ": 2.0, "effective_density_of_valence_states_at_300_K_per_cm3": 7.3e+19, "valence_top_at": "zone-boundary point k = (0, 0, 0.5)", "distance_to_the_next_valence_band_eV": 0.02}, "ground_state": {"method": "r²SCAN+rVV10", "program": "dft", "energy_above_hull_meV_per_atom": 29, "magnetic_order": "none"}, "notes_on_the_results": {"notes": ["The remaining notes are on the crystal's structure and ground state.", "The crystal's relaxation moved far from the starting structure."]}, "run_times": {"this_property": ["r²SCAN+rVV10 single point with band energies, 3 runs (8 atoms, 36 k-points): from 8 s (bands at 1 k-point) to 25 s (bands at 69 k-points) on 4 vCPUs (Intel Xeon), summing to 47 s.", "r²SCAN+rVV10 single point with band energies, 4 runs (8 atoms, 36 k-points): from 9 s (bands at 286 k-points) to 15 s (bands at 320 k-points) on 16 vCPUs (Intel Xeon), summing to 46 s.", "BoltzTraP2, band interpolation and Boltzmann transport (8 atoms, 6 bands, 599 irreducible k-points): 29 s on 4 vCPUs (AMD EPYC).", "Together these used 17 vCPU-minutes."]}}